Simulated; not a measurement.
{"material": "amorphous Ta₀.₆Si₀.₄O₂.₃ on GaN", "family": "amorphous insulators on GaN and silicon carbide", "design": {"channel": "GaN", "host": "Ta", "guest": "Si", "share": 0.4, "nitrogen": 0}, "what": "one cell of amorphous Ta₀.₆Si₀.₄O₂.₃", "formula": "Ta18O69Si12", "method": "Quenched from the melt with the learned potential PET-MAD, which also gave the vibrations, and relaxed with its cell in r²SCAN (our DFT code). The gap with vibrations is from one snapshot, so its difference from the gap at rest is noisy. A gap is at Γ. It passes over one filled level for every 20 anions, and up to as many empty ones that are spread over fewer than ten atoms. The optical permittivity is from r²SCAN in VASP.", "check_against_measurements": {"summary": "Barriers for holes were compared with 18 photoemission values from three groups, mostly of simple oxides on GaN. A change of insulator within one group's values was 0.63 eV off, against 1.03 eV for predicting no change, but among the metal oxides alone it was hardly better than predicting no change. Barriers for electrons failed the same check (1.6 eV off, no better than no change), and oxynitrides, the interface's own dipole and the other properties are unchecked.", "properties": {"barrier for holes": {"bar": "missed, with an error in a change of 0.63 eV, where 0.5 was allowed and predicting no change gives 1.03", "least_change_taken_as_resolved": "0.65 eV"}}, "failed": {"barrier for electrons": "an error in a change of 1.63 eV, against a bar of 0.50 and 1.60 for predicting no change"}}, "known_limit": "Against 12 measured cases on GaN and SiC, ten of this method's conduction edges were within about 0.8 eV, as often high as low. MgO's was about 3 eV too low, and that of an oxide of Al and Ti 1.5 eV too high. So a change in the barrier for electrons between insulators was no better than predicting none.", "caveats": ["By our own rule, a cell is partly crystallised if its cations' strongest Bragg peak is over half a perfect crystal's. Glassy ones have 0.15 to 0.4 of it, and some lie between.", "The hybrid's gaps of these glasses can miss those of real films by about 2 eV either way. Silica's is 9.9 eV against a measured 8.9 (Afanas'ev and Stesmans, 2000), and MgO's barriers on GaN are 2.3 eV for holes and 0.1 for electrons, against a measured 1.2 and 2.8 (Supardan and colleagues, 2019)."], "quench_ps": 13.8, "partly_crystallised": false, "density_g_cm3": 5.008, "optical_permittivity_zz": 3.096, "gap_ev": {"r2scan": 4.241, "hse06": 5.239, "dielectric_dependent_pbe0": 6.698, "dielectric_dependent_pbe0_with_vibrations": 6.437}, "cations": {"Si": {"anions_around": 4.0, "median_bond_angstrom": 1.622}, "Ta": {"anions_around": 5.5, "median_bond_angstrom": 1.952}}, "largest_force_left_ev_angstrom": 0.041, "structure_from_learned_potential": {"lattice_angstrom": [[11.67, 0.0, 0.0], [0.0, 11.67, 0.0], [0.0, 0.0, 11.67]], "sites_fractional": [["O", 0.6936, 0.6895, 0.177], ["Si", 0.1725, 0.2054, 0.0022], ["Ta", 0.5935, 0.7498, 0.0287], ["Si", 0.1908, 0.3293, 0.4454], ["O", 0.8773, 0.614, 0.8134], ["O", 0.0989, 0.7627, 0.5728], ["O", 0.0599, 0.5684, 0.656], ["Si", 0.7391, 0.0994, 0.2405], ["Si", 0.3598, 0.5653, 0.0414], ["O", 0.4964, 0.3296, 0.7731], ["O", 0.2345, 0.822, 0.2566], ["O", 0.7278, 0.2385, 0.2445], ["Ta", 0.9943, 0.7204, 0.687], ["Ta", 0.4649, 0.286, 0.4637], ["O", 0.7718, 0.3485, 0.6816], ["O", 0.5063, 0.2302, 0.9714], ["O", 0.4028, 0.988, 0.2238], ["O", 0.9351, 0.2242, 0.7598], ["Ta", 0.1878, 0.5751, 0.8112], ["O", 0.2022, 0.1139, 0.1043], ["Ta", 0.2836, 0.9539, 0.3401], ["Si", 0.9301, 0.513, 0.8986], ["O", 0.7919, 0.1967, 0.5051], ["O", 0.6913, 0.7584, 0.6935], ["O", 0.475, 0.5528, 0.694], ["O", 0.8921, 0.8246, 0.782], ["O", 0.2419, 0.1092, 0.3197], ["O", 0.8016, 0.48, 0.2545], ["O", 0.3207, 0.6593, 0.4739], ["Ta", 0.7709, 0.5562, 0.115], ["O", 0.1314, 0.3051, 0.0934], ["O", 0.8563, 0.3984, 0.8837], ["Ta", 0.4187, 0.6792, 0.6054], ["O", 0.2861, 0.5753, 0.1594], ["O", 0.2677, 0.6391, 0.672], ["O", 0.0897, 0.1555, 0.906], ["O", 0.8333, 0.0601, 0.3326], ["Ta", 0.1736, 0.6756, 0.2292], ["O", 0.7147, 0.6379, 0.97], ["O", 0.6424, 0.1747, 0.6717], ["O", 0.3987, 0.3765, 0.5808], ["O", 0.4235, 0.8271, 0.6618], ["Ta", 0.7641, 0.7453, 0.8351], ["O", 0.6199, 0.3356, 0.5094], ["O", 0.6227, 0.0267, 0.2661], ["O", 0.4093, 0.4408, 0.0084], ["Si", 0.7074, 0.2647, 0.5906], ["O", 0.6016, 0.9288, 0.5651], ["O", 0.5251, 0.3141, 0.3117], ["Si", 0.5277, 0.9374, 0.2177], ["O", 0.2879, 0.2538, 0.9399], ["O", 0.6532, 0.4398, 0.1041], ["Ta", 0.5627, 0.1803, 0.8188], ["O", 0.2855, 0.0276, 0.622], ["O", 0.0625, 0.0461, 0.7069], ["O", 0.3927, 0.9261, 0.4506], ["O", 0.5963, 0.5325, 0.3214], ["O", 0.1062, 0.7173, 0.8135], ["O", 0.177, 0.4531, 0.5028], ["Ta", 0.6578, 0.3855, 0.2574], ["O", 0.4659, 0.1364, 0.5064], ["O", 0.2804, 0.6131, 0.9381], ["O", 0.1086, 0.631, 0.3711], ["O", 0.3642, 0.2813, 0.1511], ["O", 0.2915, 0.4461, 0.7717], ["Ta", 0.1665, 0.6156, 0.5249], ["Ta", 0.1389, 0.0718, 0.5635], ["Ta", 0.7644, 0.0238, 0.9563], ["O", 0.318, 0.3133, 0.3831], ["O", 0.9082, 0.5453, 0.0333], ["Si", 0.396, 0.3009, 0.0155], ["O", 0.7661, 0.8617, 0.9654], ["O", 0.9957, 0.1061, 0.4856], ["Si", 0.4151, 0.4241, 0.712], ["O", 0.468, 0.655, 0.0572], ["Si", 0.8636, 0.0849, 0.4667], ["O", 0.9024, 0.0397, 0.8764], ["Si", 0.0009, 0.1137, 0.8103], ["O", 0.0641, 0.4907, 0.8773], ["O", 0.4649, 0.0746, 0.7446], ["Ta", 0.6082, 0.6916, 0.3473], ["O", 0.522, 0.8087, 0.2807], ["O", 0.1607, 0.9557, 0.4514], ["O", 0.5678, 0.8985, 0.0901], ["O", 0.6218, 0.0358, 0.8938], ["O", 0.5868, 0.7786, 0.8779], ["O", 0.8287, 0.9708, 0.5414], ["Ta", 0.445, 0.9874, 0.6039], ["O", 0.1798, 0.2281, 0.5408], ["O", 0.7346, 0.2126, 0.8723], ["O", 0.8716, 0.7366, 0.5781], ["Ta", 0.2231, 0.2371, 0.2198], ["Ta", 0.7399, 0.8381, 0.5536], ["Si", 0.8228, 0.2948, 0.7999], ["O", 0.7791, 0.0703, 0.1092], ["O", 0.1174, 0.3115, 0.3283], ["O", 0.0608, 0.6957, 0.1354], ["O", 0.5457, 0.6853, 0.4952], ["O", 0.7341, 0.7736, 0.4021]]}, "structure_after_r2scan": {"lattice_angstrom": [[12.024, 0.499, 0.077], [0.499, 11.248, 0.082], [0.077, 0.082, 11.541]], "sites_fractional": [["O", 0.6748, 0.6853, 0.1842], ["Si", 0.1808, 0.2075, 0.9931], ["Ta", 0.5761, 0.7426, 0.0438], ["Si", 0.1865, 0.3386, 0.4414], ["O", 0.8789, 0.6258, 0.8328], ["O", 0.0659, 0.7795, 0.5733], ["O", 0.067, 0.5711, 0.6604], ["Si", 0.748, 0.0821, 0.2384], ["Si", 0.3504, 0.5659, 0.0376], ["O", 0.4957, 0.3413, 0.7818], ["O", 0.2557, 0.83, 0.2469], ["O", 0.7288, 0.2243, 0.2593], ["Ta", 0.9736, 0.7242, 0.6886], ["Ta", 0.465, 0.2895, 0.4514], ["O", 0.7739, 0.3482, 0.6622], ["O", 0.5106, 0.2165, 0.9716], ["O", 0.4125, 0.0223, 0.2427], ["O", 0.9414, 0.2174, 0.7432], ["Ta", 0.1735, 0.5793, 0.8104], ["O", 0.2083, 0.1081, 0.0962], ["Ta", 0.2983, 0.951, 0.3448], ["Si", 0.9306, 0.507, 0.9072], ["O", 0.8043, 0.1747, 0.503], ["O", 0.6781, 0.7179, 0.702], ["O", 0.4566, 0.5681, 0.7054], ["O", 0.8395, 0.8378, 0.7381], ["O", 0.2157, 0.1015, 0.3252], ["O", 0.7952, 0.4772, 0.2811], ["O", 0.305, 0.684, 0.4773], ["Ta", 0.7664, 0.5416, 0.1329], ["O", 0.1359, 0.311, 0.0862], ["O", 0.8618, 0.4001, 0.8649], ["Ta", 0.3978, 0.6989, 0.614], ["O", 0.2803, 0.5743, 0.1588], ["O", 0.2499, 0.6647, 0.6771], ["O", 0.0994, 0.1696, 0.8952], ["O", 0.8471, 0.0332, 0.323], ["Ta", 0.1748, 0.6938, 0.2254], ["O", 0.7056, 0.6329, 0.9815], ["O", 0.6381, 0.1888, 0.6584], ["O", 0.4213, 0.3898, 0.5752], ["O", 0.4123, 0.8453, 0.6797], ["Ta", 0.7428, 0.7417, 0.8443], ["O", 0.6404, 0.3332, 0.4723], ["O", 0.6359, 0.0152, 0.2662], ["O", 0.4072, 0.4357, 0.0076], ["Si", 0.7158, 0.2607, 0.5739], ["O", 0.608, 0.9208, 0.588], ["O", 0.5156, 0.324, 0.2982], ["Si", 0.53, 0.9495, 0.2219], ["O", 0.2956, 0.2504, 0.9355], ["O", 0.6629, 0.4293, 0.1255], ["Ta", 0.57, 0.181, 0.813], ["O", 0.2985, 0.066, 0.6054], ["O", 0.087, 0.0376, 0.7074], ["O", 0.4099, 0.9234, 0.4582], ["O", 0.5841, 0.5345, 0.3349], ["O", 0.0786, 0.7245, 0.8185], ["O", 0.1891, 0.4683, 0.4954], ["Ta", 0.6611, 0.3778, 0.2929], ["O", 0.4899, 0.1351, 0.4961], ["O", 0.2687, 0.6144, 0.9341], ["O", 0.1069, 0.6579, 0.3692], ["O", 0.3604, 0.2698, 0.1505], ["O", 0.2841, 0.4483, 0.7579], ["Ta", 0.161, 0.6359, 0.5249], ["Ta", 0.1457, 0.0723, 0.5575], ["Ta", 0.7854, 0.027, 0.9439], ["O", 0.3153, 0.2925, 0.3961], ["O", 0.9006, 0.5204, 0.045], ["Si", 0.3977, 0.2917, 0.0142], ["O", 0.7887, 0.8607, 0.956], ["O", 0.0032, 0.0686, 0.4795], ["Si", 0.4121, 0.4332, 0.7115], ["O", 0.4508, 0.6565, 0.0514], ["Si", 0.8747, 0.054, 0.4596], ["O", 0.9313, 0.035, 0.8804], ["Si", 0.0174, 0.1121, 0.8073], ["O", 0.0632, 0.4879, 0.8846], ["O", 0.4704, 0.086, 0.7459], ["Ta", 0.5977, 0.6948, 0.3643], ["O", 0.514, 0.8174, 0.2836], ["O", 0.1937, 0.9343, 0.4692], ["O", 0.5565, 0.9044, 0.0904], ["O", 0.6473, 0.0313, 0.875], ["O", 0.5867, 0.7925, 0.8926], ["O", 0.8337, 0.9406, 0.5307], ["Ta", 0.4531, 0.9951, 0.6036], ["O", 0.1438, 0.2415, 0.5319], ["O", 0.7473, 0.2119, 0.8583], ["O", 0.8653, 0.6832, 0.581], ["Ta", 0.222, 0.2323, 0.2136], ["Ta", 0.7457, 0.8165, 0.579], ["Si", 0.8286, 0.2953, 0.783], ["O", 0.7808, 0.0661, 0.1013], ["O", 0.1272, 0.3362, 0.316], ["O", 0.0695, 0.7295, 0.128], ["O", 0.521, 0.6906, 0.5043], ["O", 0.7222, 0.7551, 0.4239]]}, "run_times": ["r²SCAN and HSE06 on the channel's crystal in our DFT code (4 atoms): 11 s on 16 vCPUs (Intel Xeon).", "melt, quench and vibrations of the glass with PET-MAD, 6 runs (99 atoms): 1,942 to 2,043 s each on 4 vCPUs (AMD EPYC).", "r²SCAN relaxation of the glass in our DFT code, 6 runs (99 atoms): 217 to 488 s each on 16 vCPUs (AMD EPYC, Intel Xeon).", "levels of the glass in our DFT code, once with HSE06 and twice with dielectric-dependent PBE0, 6 runs (99 atoms): 219 to 528 s each on 16 vCPUs (AMD EPYC, Intel Xeon).", "melt and quench of the insulator on the channel with PET-MAD, 10 runs (286 atoms): 1,138 to 2,515 s each on 16 vCPUs (AMD EPYC).", "r²SCAN relaxation of the stack in our DFT code, 10 runs (376 atoms): 406 to 1,459 s each on 16 vCPUs (AMD EPYC, Intel Xeon)."]}